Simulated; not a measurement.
{"material": "amorphous Si₀.₈Zr₀.₂O₂ on monolayer WS₂", "family": "amorphous insulators on monolayer channels", "design": {"channel": "WS2", "host": "Si", "guest": "Zr", "share": 0.2, "nitrogen": 0}, "what": "one cell of amorphous Si₀.₈Zr₀.₂O₂", "formula": "Zr7O70Si28", "method": "Quenched from the melt with the learned potential PET-MAD, which also gave the vibrations, and relaxed with its cell in r²SCAN (our DFT code). The gap with vibrations is from one snapshot, so its difference from the gap at rest is noisy. A gap is at Γ. It passes over one filled level for every 20 anions, and up to as many empty ones that are spread over fewer than ten atoms. The optical permittivity is from r²SCAN in VASP.", "check_against_measurements": {"summary": "This method failed its check, against 20 barriers for holes by photoemission on MoS₂ and WS₂ of one or more layers. A change of insulator was 1.31 eV off (root mean square), where 0.5 was allowed and predicting no change gives 1.28. The values were 1.0 eV off, and the worst, one each of TiO₂ and ZnO, 2.5 eV. Three changes of channel on silica were 0.95 eV off, against 0.57. Six conduction edges by internal photoemission were from 0.4 eV too low to 1.4 eV too high. These figures are from before hydrogen was tethered to the anions in the melt. The channel's gap, which the barrier for electrons subtracts, is unchecked, as are the density, the permittivity and the bonds.", "properties": {}}, "caveats": ["By our own rule, a cell is partly crystallised if its cations' strongest Bragg peak is over half a perfect crystal's. Glassy ones have 0.15 to 0.4 of it, and some lie between.", "The hybrid's gaps of these glasses can miss those of real films by about 2 eV either way. Silica's is 9.9 eV against a measured 8.9 (Afanas'ev and Stesmans, 2000)."], "quench_ps": 13.8, "partly_crystallised": false, "density_g_cm3": 2.663, "optical_permittivity_zz": 2.408, "gap_ev": {"r2scan": 5.543, "hse06": 6.689, "dielectric_dependent_pbe0": 9.404, "dielectric_dependent_pbe0_with_vibrations": 8.656}, "cations": {"Si": {"anions_around": 4.036, "median_bond_angstrom": 1.619}, "Zr": {"anions_around": 4.857, "median_bond_angstrom": 1.999}}, "largest_force_left_ev_angstrom": 0.026, "structure_from_learned_potential": {"lattice_angstrom": [[11.646, 0.0, 0.0], [0.0, 11.646, 0.0], [0.0, 0.0, 11.646]], "sites_fractional": [["O", 0.4347, 0.8552, 0.7064], ["O", 0.5312, 0.6625, 0.614], ["O", 0.0476, 0.9109, 0.9264], ["O", 0.4133, 0.1774, 0.6615], ["O", 0.6422, 0.9817, 0.8693], ["O", 0.412, 0.0031, 0.8716], ["O", 0.2669, 0.5179, 0.8777], ["Zr", 0.2044, 0.8162, 0.4237], ["Si", 0.0022, 0.0262, 0.2448], ["O", 0.7892, 0.2819, 0.917], ["Si", 0.548, 0.2145, 0.6393], ["O", 0.5527, 0.3061, 0.5323], ["O", 0.1433, 0.1119, 0.925], ["Zr", 0.0612, 0.6842, 0.6641], ["Zr", 0.5453, 0.4895, 0.5996], ["O", 0.7514, 0.3891, 0.1129], ["Si", 0.3415, 0.9266, 0.7799], ["O", 0.0566, 0.6929, 0.8697], ["O", 0.8923, 0.7418, 0.0894], ["O", 0.6253, 0.9077, 0.393], ["Si", 0.6719, 0.4111, 0.2234], ["Si", 0.5326, 0.0452, 0.9272], ["Si", 0.2936, 0.4158, 0.9662], ["O", 0.8141, 0.5126, 0.9359], ["O", 0.6035, 0.2974, 0.2628], ["O", 0.2189, 0.6356, 0.7015], ["Si", 0.4917, 0.9099, 0.1451], ["O", 0.4244, 0.1464, 0.3932], ["O", 0.6258, 0.7687, 0.7925], ["O", 0.4016, 0.3441, 0.9193], ["Si", 0.2571, 0.8375, 0.1248], ["O", 0.9777, 0.4333, 0.2952], ["O", 0.31, 0.4675, 0.0925], ["O", 0.0099, 0.0608, 0.1085], ["Zr", 0.8629, 0.2241, 0.78], ["O", 0.5505, 0.181, 0.9122], ["Si", 0.9482, 0.9218, 0.8036], ["O", 0.1881, 0.3262, 0.9607], ["O", 0.1202, 0.9463, 0.4884], ["Si", 0.6972, 0.0528, 0.5999], ["O", 0.7901, 0.7803, 0.2922], ["O", 0.3911, 0.483, 0.6798], ["O", 0.5784, 0.5132, 0.2048], ["Zr", 0.9348, 0.62, 0.9805], ["Si", 0.8813, 0.1491, 0.4271], ["Si", 0.5162, 0.579, 0.3118], ["Si", 0.2795, 0.1436, 0.658], ["O", 0.2674, 0.0108, 0.6995], ["O", 0.832, 0.8523, 0.8442], ["O", 0.3374, 0.3772, 0.2972], ["Zr", 0.4704, 0.9831, 0.4214], ["O", 0.1089, 0.7022, 0.5056], ["Si", 0.9109, 0.7693, 0.2261], ["Si", 0.1407, 0.2382, 0.8649], ["O", 0.7546, 0.4612, 0.3233], ["O", 0.5133, 0.4921, 0.4232], ["O", 0.0168, 0.533, 0.0942], ["O", 0.3844, 0.5982, 0.2694], ["O", 0.8641, 0.3503, 0.6714], ["O", 0.6066, 0.8367, 0.1745], ["O", 0.1817, 0.7525, 0.0405], ["O", 0.9308, 0.5752, 0.6921], ["Si", 0.0387, 0.541, 0.2326], ["Si", 0.5056, 0.7353, 0.7271], ["O", 0.0017, 0.1443, 0.4971], ["O", 0.247, 0.8422, 0.8415], ["O", 0.435, 0.9621, 0.2574], ["O", 0.7117, 0.507, 0.6344], ["O", 0.9853, 0.8871, 0.2473], ["O", 0.6095, 0.4075, 0.9392], ["Si", 0.6537, 0.8066, 0.3034], ["Zr", 0.4723, 0.3006, 0.3701], ["O", 0.4233, 0.6608, 0.8115], ["O", 0.2146, 0.2277, 0.7473], ["O", 0.9853, 0.6627, 0.2771], ["O", 0.0132, 0.2733, 0.8347], ["O", 0.2092, 0.9631, 0.0805], ["O", 0.8913, 0.0857, 0.3032], ["Si", 0.1027, 0.0198, 0.0151], ["O", 0.9185, 0.0532, 0.7842], ["O", 0.1733, 0.536, 0.2599], ["Si", 0.1197, 0.0806, 0.4593], ["O", 0.7908, 0.0786, 0.5038], ["Si", 0.8707, 0.4147, 0.3817], ["O", 0.8945, 0.4863, 0.4962], ["O", 0.5524, 0.3233, 0.7397], ["O", 0.6862, 0.1653, 0.6878], ["O", 0.2216, 0.1468, 0.5294], ["O", 0.5285, 0.0125, 0.0601], ["Si", 0.7031, 0.8826, 0.7947], ["Si", 0.3011, 0.4914, 0.2292], ["Si", 0.8475, 0.4814, 0.6283], ["Si", 0.1422, 0.7926, 0.9146], ["O", 0.114, 0.0761, 0.3157], ["Si", 0.5282, 0.3137, 0.8775], ["O", 0.0156, 0.8485, 0.7097], ["O", 0.3544, 0.8693, 0.4732], ["O", 0.5661, 0.0747, 0.5575], ["O", 0.5839, 0.6934, 0.3456], ["O", 0.2236, 0.8115, 0.2541], ["Si", 0.3252, 0.5716, 0.7632], ["O", 0.3909, 0.8291, 0.0888], ["Si", 0.7434, 0.3988, 0.9749], ["O", 0.7209, 0.9331, 0.6644], ["O", 0.8473, 0.2803, 0.4076]]}, "structure_after_r2scan": {"lattice_angstrom": [[11.595, -0.157, 0.006], [-0.157, 11.638, -0.205], [0.006, -0.205, 11.766]], "sites_fractional": [["O", 0.4264, 0.8536, 0.6974], ["O", 0.5265, 0.661, 0.6097], ["O", 0.0468, 0.9136, 0.9248], ["O", 0.4147, 0.1656, 0.6643], ["O", 0.6457, 0.9957, 0.8556], ["O", 0.4134, 0.9976, 0.8716], ["O", 0.2718, 0.5207, 0.8843], ["Zr", 0.1907, 0.8193, 0.4159], ["Si", 0.0081, 0.027, 0.2465], ["O", 0.7894, 0.2758, 0.9156], ["Si", 0.5469, 0.2128, 0.639], ["O", 0.5446, 0.3056, 0.536], ["O", 0.1398, 0.1168, 0.929], ["Zr", 0.0636, 0.6805, 0.665], ["Zr", 0.5436, 0.4889, 0.6019], ["O", 0.7484, 0.3802, 0.1146], ["Si", 0.3382, 0.9241, 0.7781], ["O", 0.0529, 0.6917, 0.867], ["O", 0.8977, 0.7367, 0.0918], ["O", 0.6215, 0.9103, 0.389], ["Si", 0.6703, 0.4059, 0.2251], ["Si", 0.5354, 0.0438, 0.9256], ["Si", 0.2958, 0.4207, 0.9711], ["O", 0.8215, 0.5046, 0.9437], ["O", 0.5992, 0.2937, 0.2664], ["O", 0.2158, 0.6222, 0.7037], ["Si", 0.496, 0.9035, 0.1388], ["O", 0.4145, 0.147, 0.3922], ["O", 0.6206, 0.7791, 0.7839], ["O", 0.4018, 0.3475, 0.9234], ["Si", 0.2561, 0.841, 0.1202], ["O", 0.9791, 0.438, 0.301], ["O", 0.3116, 0.4741, 0.0977], ["O", 0.0157, 0.0599, 0.1127], ["Zr", 0.865, 0.2233, 0.7769], ["O", 0.5441, 0.1815, 0.9228], ["Si", 0.9516, 0.9249, 0.7992], ["O", 0.1873, 0.3311, 0.9652], ["O", 0.1041, 0.9471, 0.4864], ["Si", 0.6951, 0.0539, 0.5903], ["O", 0.7921, 0.7859, 0.2902], ["O", 0.3921, 0.4774, 0.6859], ["O", 0.5784, 0.5073, 0.2092], ["Zr", 0.9456, 0.6129, 0.986], ["Si", 0.8831, 0.1523, 0.4246], ["Si", 0.5209, 0.5762, 0.3177], ["Si", 0.2786, 0.1385, 0.6642], ["O", 0.2605, 0.0077, 0.7059], ["O", 0.8293, 0.8624, 0.8342], ["O", 0.3356, 0.3793, 0.2966], ["Zr", 0.4648, 0.9861, 0.4119], ["O", 0.1127, 0.7022, 0.5082], ["Si", 0.9137, 0.7698, 0.2269], ["Si", 0.1409, 0.2404, 0.8682], ["O", 0.7555, 0.4598, 0.3232], ["O", 0.516, 0.4897, 0.4259], ["O", 0.0232, 0.5307, 0.1012], ["O", 0.3899, 0.6001, 0.2786], ["O", 0.8627, 0.3484, 0.6714], ["O", 0.6031, 0.8258, 0.1755], ["O", 0.1738, 0.7567, 0.0367], ["O", 0.9303, 0.5734, 0.6959], ["Si", 0.0415, 0.5441, 0.2383], ["Si", 0.5003, 0.7387, 0.7207], ["O", 0.0034, 0.1536, 0.4948], ["O", 0.2448, 0.8382, 0.839], ["O", 0.4405, 0.9665, 0.2471], ["O", 0.7091, 0.5042, 0.6426], ["O", 0.9921, 0.8877, 0.2484], ["O", 0.613, 0.406, 0.9414], ["Si", 0.6544, 0.8062, 0.3028], ["Zr", 0.4663, 0.3011, 0.3711], ["O", 0.4216, 0.6658, 0.808], ["O", 0.2194, 0.2265, 0.7547], ["O", 0.9876, 0.6672, 0.281], ["O", 0.0158, 0.2773, 0.8328], ["O", 0.2147, 0.9669, 0.0751], ["O", 0.896, 0.0855, 0.3022], ["Si", 0.106, 0.0223, 0.0159], ["O", 0.9277, 0.0559, 0.7772], ["O", 0.1764, 0.5422, 0.2678], ["Si", 0.1174, 0.0814, 0.4623], ["O", 0.7921, 0.0806, 0.4987], ["Si", 0.8696, 0.4157, 0.3831], ["O", 0.8888, 0.4863, 0.5004], ["O", 0.551, 0.3165, 0.7453], ["O", 0.6857, 0.166, 0.6814], ["O", 0.2206, 0.143, 0.5379], ["O", 0.5435, 0.9979, 0.0516], ["Si", 0.7027, 0.8919, 0.7833], ["Si", 0.3025, 0.4949, 0.2341], ["Si", 0.845, 0.4786, 0.632], ["Si", 0.1377, 0.795, 0.9122], ["O", 0.1202, 0.0771, 0.3199], ["Si", 0.5268, 0.3113, 0.8813], ["O", 0.021, 0.8465, 0.7111], ["O", 0.3414, 0.8795, 0.4637], ["O", 0.5649, 0.0765, 0.5478], ["O", 0.5938, 0.6903, 0.3509], ["O", 0.223, 0.8167, 0.2478], ["Si", 0.3243, 0.5683, 0.7666], ["O", 0.3893, 0.8257, 0.0828], ["Si", 0.7455, 0.392, 0.9784], ["O", 0.7188, 0.9364, 0.6534], ["O", 0.8463, 0.2808, 0.4043]]}, "run_times": ["r²SCAN and HSE06 on the channel in our DFT code, 2 runs (3 to 12 atoms): 22 to 28 s each on 16 vCPUs (AMD EPYC, Intel Xeon).", "melt, quench and vibrations of the glass with PET-MAD, 6 runs (105 atoms): 2,096 to 2,919 s each on 4 vCPUs (AMD EPYC).", "r²SCAN relaxation of the glass in our DFT code, 6 runs (105 atoms): 147 to 298 s each on 16 vCPUs (AMD EPYC, Intel Xeon).", "levels of the glass in our DFT code, once with HSE06 and twice with dielectric-dependent PBE0, 6 runs (105 atoms): 172 to 448 s each on 16 vCPUs (AMD EPYC, Intel Xeon).", "melt and quench of the film with PET-MAD, 16 runs (132 atoms): 1,744 to 2,681 s each on 4 vCPUs (AMD EPYC).", "relaxation of the sheet on the film with PET-MAD and D3, 16 runs (168 atoms): 298 to 774 s each on 4 vCPUs (AMD EPYC, Intel Xeon).", "r²SCAN+rVV10 relaxation of the stack in our DFT code, 16 runs (168 atoms): 59 to 331 s each on 16 vCPUs (AMD EPYC, Intel Xeon)."]}